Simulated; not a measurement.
{"formula": "Sr8MgGa2", "space_group": "C2/m", "property": "magnetic ground state among collinear orders", "method": {"name": "r²SCAN", "program": "dft", "known_error": "On metals with no moment on V to Ni or in an f shell in our tests, it told rightly whether a magnet has a net moment or is an antiferromagnet in 4 of 7, gave moments to 7 of 18 that have no magnetic order, and made weak magnets' moments several times too large. Its competing phases and elements may have used any of our builds. Put on one zero, their energies agreed within 0.13 meV per atom in nine of ten, but about one magnetic run in fifty ended in another state."}, "notes": ["The moments are spins alone, and a site's is that within a sphere whose radius is about 0.4 of its atom's shortest bond.", "The polarisation is averaged over about 0.1 eV, and is negative since it favours the spin of the negative moments."], "caution": "Some of these results are doubtful; see the notes after them.", "values": {"magnetic_order": "ferrimagnetic", "kind_of_order_is_decided_in_this_method": true, "net_moment_μB_per_formula_unit": 0.05, "magnetisation_T": 0.001, "site_moments_μB": {"Mg": 0.22, "Ga": 0.16}, "spin_polarisation_at_fermi_level_percent": -84, "list_of_orders": [{"order": "parallel spins on Mg and Ga", "energy_meV_per_magnetic_atom": 0}, {"order": "spins opposed in 2/3 of the Ga–Ga pairs at 5.51 Å and all of the Ga–Mg pairs at 5.74 Å (0.1 μB on Ga)", "energy_meV_per_magnetic_atom": 4.7}, {"order": "spins opposed in 2/3 of the Ga–Ga pairs at 5.51 Å (0.1 μB on Mg)", "energy_meV_per_magnetic_atom": 13.4}]}, "structure": {"cell": {"a": 10.231, "b": 15.111, "c": 6.267, "beta": 103.73}, "sites": [["Sr", "4g", 0, 0.2456, 0], ["Sr", "4i", 0.3777, 0, 0.2071], ["Sr", "8j", 0.194, 0.1338, 0.5869], ["Mg", "2a", 0, 0, 0], ["Ga", "4h", 0, 0.3181, 0.5]], "relaxed_in": "r²SCAN", "starting_structure": "a calculated one from the Alexandria database"}, "ground_state": {"method": "r²SCAN", "program": "dft", "energy_above_hull_meV_per_atom": 56}, "notes_on_the_results": {"notes": ["By their coarse meshes of k-points, the list's energies can be several meV off.", "The sites' moments are largely cancelled by an opposed spin that is spread over the other atoms and between them. DFT often gives a metal weak moments that the real one lacks, so this one's may not be real.", "This is the lowest state found from 14 collinear starts. The list's distances and energies, per Mg or Ga atom, are from rougher runs with fewer k-points, on the structure relaxed from parallel spins. With the two compared states relaxed and with the full k-points, the best other state whose large spins aren't parallel lies 4.2 meV per Mg or Ga atom higher. The list leaves out further states, from +18.3 up."]}}